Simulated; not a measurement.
{"formula": "Co3Al2Si3O12", "space_group": "Ia-3d", "property": "the elastic constants, and the bulk, shear and Young's moduli", "method": {"name": "small strains, starting from the crystal as relaxed in r²SCAN+rVV10", "program": "our DFT code", "run_in": "r²SCAN+rVV10", "as_run": ["Our DFT code strained the relaxed crystal, in r²SCAN+rVV10."], "in_general": "The cell is strained slightly along each independent direction, its atoms are relaxed, and the elastic constants are read from the stresses, in the ground state's own method and magnetic order. The moduli are Hill's means for a dense polycrystal at 0 K. They say how a perfect crystal gives at first, and nothing of when it yields or breaks. Our DFT code, VASP or ABINIT gives the forces and stresses, and our own scripts fit the constants to them. Outside our DFT code they also relax the atoms, and they correct VASP's stress for its cutoff."}, "notes": ["Our DFT code strained the relaxed crystal, in r²SCAN+rVV10."], "structure": {"cell": {"a": 11.408}, "sites": [["Co", "24c", 0.125, 0, 0.25], ["Al", "16a", 0, 0, 0], ["Si", "24d", 0.375, 0, 0.25], ["O", "96h", 0.0338, 0.0524, 0.6528]], "relaxed_in": "r²SCAN+rVV10", "starting_structure": "a measured one from the Crystallography Open Database"}, "values": {"bulk_modulus_in_GPa": 193, "shear_modulus_in_GPa": 97, "Young's_modulus_in_GPa": 250}, "notes_on_the_results": {"notes": ["Elastic constants in GPa (atoms relaxed under strains of about 1%): C₁₁ = 327, C₁₂ = 126, C₄₄ = 95.1.", "A polycrystal, by Hill's mean: bulk modulus 193 GPa, shear modulus 97.1 GPa, Young's modulus 250 GPa, Poisson's ratio 0.28."]}, "run_times": {"this_calculation": ["Our DFT code, r²SCAN+rVV10 relaxation in a fixed cell for the elastic constants, 3 runs (80 atoms, 3×3×3 k-mesh, spin-polarised): from 26 s (1 step) to 4.5 min (5 steps) on 16 vCPUs, summing to 8.6 min."]}}